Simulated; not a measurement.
{"title": "On amorphous AlOF, one Al atom takes 3 CH₃ in exchange for the surface's halide", "sort": "ligand exchange", "process": "A model of a step in thermal atomic layer etching. Materials and reagents are varied systematically, so this pair needn't be a known or workable etch.", "surface": "amorphous AlOF. The reacting atom is one of the top Al atoms, chosen for its bonds to F. As prepared it has 4 F and 2 O as neighbours, of which 1 F is terminal. But the starting surface here is a rebuilt form that a search found, 0.21 eV below the prepared one in r²SCAN+rVV10, in which the Al atom has 4 F and 2 O as neighbours. An O and an F have also traded sites about 5 Å from that atom, which gives 0.05 eV of that gain.", "notation": "Each energy is that of its equation's right side less the left, so it's negative where energy is released. What isn't in square brackets is a gas.", "series": [{"series": "On fluorides and fluorinated surfaces, a metal atom takes 3 CH₃ in exchange for the surface's halide", "what_changes": "the surface", "here": "amorphous AlOF"}, {"series": "On amorphous AlOF, one Al atom takes 3 of an anionic ligand in exchange for the surface's halide", "what_changes": "the ligand", "here": "CH₃"}, {"series": "On amorphous AlOF, one Al atom takes one CH₃ after another", "what_changes": "their number", "here": 3}, {"series": "On fluorides and fluorinated surfaces, a metal atom takes as many CH₃ as its valence", "what_changes": "the surface", "here": "amorphous AlOF"}], "method": {"slab": "The slab is the lowest of 16 melts that were quenched within about 25 ps by the learned potential PET-MAD with D3(BJ). Both its sides were relaxed in r²SCAN+rVV10 before its lowest atoms were held. For this record DFT relaxed all but the 50 held atoms of the slab's 108 (Al₃₆O₃₆F₃₆), in a periodic cell of 11.80 by 11.80 Å at 90° (1.39 nm²) that is 30 Å high.", "dft": "Plane-wave PAW DFT in our DFT code, with a cutoff of 570 eV (around which the plane waves fade out), the Γ point alone, Gaussian smearing of 0.02 eV and a dipole correction. Each gas is one molecule in a box, at the same cutoff. Structures were converged on r²SCAN+rVV10's own forces, to 0.03 eV/Å unless a doubt says otherwise, by our optimiser, in which a learned potential only chooses the next point. Each energy is then a single point with a search for lower electronic states, magnetic ones included. The values in HSE06-D3(BJ), rev-vdW-DF2, RPBE and ωB97M-V are such single points on r²SCAN+rVV10's structures, and not those methods' own minima or saddles. RPBE has no dispersion term, so can put a state that dispersion binds, as it does a large adsorbed molecule, far too high.", "search": "Each changed surface was searched with the potential PET-MAD-S 1.6, learned from r²SCAN without spin, with D3(BJ) added, in 432 to 672 relaxations from random starts, short hot dynamics, ligands placed anew and hops of anions. Only forms in which every ligand is whole and bonded to the reacting atom, and no other metal atom has moved by over 1.6 Å, were counted. Those counts include a deeper search, from new starts and with more moves of anions, for the starting surface, the surface with 2 CH₃ on its Al atom and 2 F fewer, the surface with 3 CH₃ on its Al atom and 3 F fewer and the surface without its Al atom and 3 F. The prepared surface stays the start unless DFT puts another form over 0.1 eV lower. A further search began from a form of the state before that DFT had relaxed. The vacancy was also searched without the limit on moves. More starts were then made from these states' forms and their relatives' (with other ligands, or more or fewer, on this slab or a like one), and most were first relaxed and ranked with a second learned potential. Such a start led DFT to the given form of [the starting surface], [the surface with 2 CH₃ on its Al atom and 2 F fewer], [the surface with 3 CH₃ on its Al atom and 3 F fewer], [the surface without its Al atom and 3 F] and [the surface without its Al atom and 3 F, with its other metal atoms free to change sites]. This record's counts and times leave out that ranking, and the starts that weren't kept. Molecules' shapes and spins were searched with the learned potential OrbMol-v2. DFT relaxed the lowest one or few of each, and its own lowest is given. A lower form may exist."}, "known_errors": ["This sort missed our check against the temperatures at which chlorosilanes and TiCl₄ begin to etch fluoride powders, which tests only an order. Over 17 cases, the energy of an atom's whole removal from one flat face in r²SCAN+rVV10 put 28 of 38 like pairs (74%) in the measured order, where the mark was 75% and chance gives 50%. Those cases rest on seven slabs, and no other ligand or sort of surface was tested.", "A search with twice the effort and another seed led DFT to a form of one of the changed surfaces over 0.1 eV lower in 11 of 46 repeated cases (by up to 1.33 eV). Those repeats were made without any deeper search. On halides, slabs with 1.5 to 2.1 times the atoms changed 12 cases' energies by 0.076 eV on average (2.1% of their mean size), and by at most 0.22. VASP, on the same structures and where it found the same total moments, changed 26 cases' energies by 0.035 eV on average (1.3% of their mean size), and by at most 0.18. A finer k-mesh changed 24 cases' energies by 0.007 eV on average (0.2% of their mean size), and by at most 0.08.", "With two or more ligands on the atom, one search alone can miss a far lower form. ", "Molecules and crystals passed our check of the changes between like cases, against measured or tabulated enthalpies, which include the vibrations that these energies lack. r²SCAN+rVV10's mean errors, with their shares of the enthalpies' mean size, were 0.17 eV (5%) for 19 sublimations of halides, 0.10 eV (9%) for 13 gaseous dimers and adducts, 0.31 eV (33%) for 9 gas reactions that each exchange two to four F for Cl (half of it from InF₃ alone) and 0.33 eV (35%) for 4 reactions that form gaseous acetylacetonates. In the first two groups its values mostly lie above the enthalpies. On r²SCAN+rVV10's structures the four shares were 4, 8, 50 and 52% in HSE06-D3(BJ); 11, 10, 39 and 46% in rev-vdW-DF2; 43, 42, 41 and 53% in RPBE; 4, 5, 35 and 24% in ωB97M-V.", "Energies are electronic ones, extrapolated to no smearing, with no zero-point, thermal or entropy terms and no spin–orbit coupling. They hold for this slab and coverage, and the slab's size wasn't varied for this case.", "These are differences between minima. No barrier was calculated, nor any decomposition of the ligands, and each gas is the one written molecule, though some would condense or form larger ones."], "doubts": ["An amorphous surface has many unlike sites, and this is one site of one small model."], "values": [{"quantity": "energy to take up the last ligand from its acid", "definition": "[the surface with 2 CH₃ on its Al atom and 2 F fewer] + CH₄ → [the surface with 3 CH₃ on its Al atom and 3 F fewer] + HF", "eV": {"r²SCAN+rVV10": 4.14, "HSE06-D3(BJ)": 3.76, "rev-vdW-DF2": 3.6, "RPBE": 2.68, "ωB97M-V": 4.06}, "agreement": "The 4 methods with dispersion agree on the sign, and span 0.54 eV, or 13% of r²SCAN+rVV10's value. RPBE, without dispersion, has the same sign as r²SCAN+rVV10."}, {"quantity": "energy for the atom to leave with its ligands", "definition": "[the surface with 3 CH₃ on its Al atom and 3 F fewer] → [the surface without its Al atom and 3 F] + Al(CH₃)₃", "eV": {"r²SCAN+rVV10": 2.38, "HSE06-D3(BJ)": 2.45, "rev-vdW-DF2": 1.95, "RPBE": 0.67, "ωB97M-V": 2.31}, "agreement": "The 4 methods with dispersion agree on the sign, and span 0.50 eV, or 21% of r²SCAN+rVV10's value. RPBE, without dispersion, has the same sign as r²SCAN+rVV10."}, {"quantity": "energy for the atom to leave as its plain halide", "definition": "[the starting surface] → [the surface without its Al atom and 3 F] + AlF₃", "eV": {"r²SCAN+rVV10": 5.57, "HSE06-D3(BJ)": 5.24, "rev-vdW-DF2": 4.59, "RPBE": 2.79, "ωB97M-V": 5.41}, "agreement": "The 4 methods with dispersion agree on the sign, and span 0.98 eV, or 18% of r²SCAN+rVV10's value. RPBE, without dispersion, has the same sign as r²SCAN+rVV10."}, {"quantity": "energy of the whole removal from this site", "definition": "[the starting surface] + 3 CH₄ → [the surface without its Al atom and 3 F] + Al(CH₃)₃ + 3 HF", "eV": {"r²SCAN+rVV10": 11.54, "HSE06-D3(BJ)": 10.81, "rev-vdW-DF2": 10.32, "RPBE": 8.4, "ωB97M-V": 11.19}, "agreement": "The 4 methods with dispersion agree on the sign, and span 1.22 eV, or 11% of r²SCAN+rVV10's value. RPBE, without dispersion, has the same sign as r²SCAN+rVV10."}, {"quantity": "energy of the vacancy's healing", "definition": "[the surface without its Al atom and 3 F] → [the surface without its Al atom and 3 F, with its other metal atoms free to change sites]", "eV": {"HSE06-D3(BJ)": -0.72, "rev-vdW-DF2": -0.57, "RPBE": -0.14, "ωB97M-V": -0.73}}, {"quantity": "dimerisation energy of the product", "definition": "2 Al(CH₃)₃ → (Al(CH₃)₃)₂", "eV": {"r²SCAN+rVV10": -1.12, "HSE06-D3(BJ)": -1.05, "rev-vdW-DF2": -0.88, "RPBE": -0.45, "ωB97M-V": -0.97}, "agreement": "The 4 methods with dispersion agree on the sign, and span 0.24 eV, or 21% of r²SCAN+rVV10's value. RPBE, without dispersion, has the same sign as r²SCAN+rVV10."}, {"quantity": "energy to take up the last ligand from another reagent", "definition": "[the surface with 2 CH₃ on its Al atom and 2 F fewer] + Al(CH₃)₃ → [the surface with 3 CH₃ on its Al atom and 3 F fewer] + AlF(CH₃)₂", "eV": {"r²SCAN+rVV10": 1.97, "HSE06-D3(BJ)": 1.72, "rev-vdW-DF2": 1.49, "RPBE": 0.62, "ωB97M-V": 1.95}, "agreement": "The 4 methods with dispersion agree on the sign, and span 0.48 eV, or 24% of r²SCAN+rVV10's value. RPBE, without dispersion, has the same sign as r²SCAN+rVV10."}, {"quantity": "energy of the whole removal from this site by that reagent", "definition": "[the starting surface] + 2 Al(CH₃)₃ → [the surface without its Al atom and 3 F] + 3 AlF(CH₃)₂", "eV": {"r²SCAN+rVV10": 5.03, "HSE06-D3(BJ)": 4.7, "rev-vdW-DF2": 4.01, "RPBE": 2.22, "ωB97M-V": 4.85}, "agreement": "The 4 methods with dispersion agree on the sign, and span 1.02 eV, or 20% of r²SCAN+rVV10's value. RPBE, without dispersion, has the same sign as r²SCAN+rVV10."}], "notes": ["In the search for the surface with 2 CH₃ on its Al atom and 2 F fewer, the learned potential met a form 0.44 eV below the given one, in which a ligand was no longer bonded to the reacting atom, and which DFT didn't calculate. That form was passed over, so the state may be metastable.", "In the search for the surface with 3 CH₃ on its Al atom and 3 F fewer, the learned potential met a form 1.79 eV below the given one, in which a ligand was no longer bonded to the reacting atom, and which DFT didn't calculate. That form was passed over, so the state may be metastable.", "With 3 CH₃, 1 of the surface's own O has changed site. That state's energy includes this, on which the methods can differ much.", "With 3 CH₃, the Al atom has moved 3.2 Å from its place in the rebuilt surface, and is already partly removed.", "Around the vacancy, 1 of the surface's own O has changed site. That state's energy includes this, on which the methods can differ much.", "The energies of leaving and removal are to the vacancy at the atom's own site. Adding the energy of healing gives them once its neighbours have moved."], "states": {"about": "All of these are r²SCAN+rVV10's, unless a key names another method. An atom's number is its place in the cell, and a bonded neighbour is any atom within about 1.3 times the sum of the covalent radii. A slab's gap and edges are those of the whole thin slab at its k-points, surface states and underside included, so they aren't the material's own. Where a molecule has no bound empty level, its LUMO is a state of its box. The dipole is the whole cell's, and is positive where its positive end is on top. Numbers differ from state to state. Positions are those of the reacting atom, its ligands and their bonded neighbours, or of the atoms around a vacancy, with the vacuum along +z.", "each": [{"state": "the starting surface", "formula": "Al₃₆O₃₆F₃₆", "other_starts_relaxed_by_dft_lie_higher_by_eV": [0.05, 0.17, 0.21], "bonded_neighbours_Å": {"Al1": "F51 1.67, F59 1.93, F38 1.97, F57 2.10, O92 1.83, O83 1.92"}, "bonds_that_tie_it_to_the_surface_Å": {"Al1": [1.83, 1.92, 1.93, 1.97, 2.1]}, "bader_charges_e": {"Al1": 2.63}, "gap_eV": {"r²SCAN+rVV10": 4.72, "HSE06-D3(BJ)": 5.81}, "band_edges_from_the_vacuum_eV": {"r²SCAN+rVV10": {"highest_filled": -8.17, "lowest_empty": -3.46}, "HSE06-D3(BJ)": {"highest_filled": -9.03, "lowest_empty": -3.23}}, "dipole_e_Å": -0.18, "positions_Å": "Al1 8.30 4.44 13.32; F38 10.25 4.76 13.24; F51 8.59 3.05 14.20; F57 8.59 6.01 14.68; F59 6.50 4.71 13.95; O83 7.48 3.70 11.75; O92 8.21 5.95 12.31"}, {"state": "the surface with 2 CH₃ on its Al atom and 2 F fewer", "formula": "Al₃₆C₂H₆O₃₆F₃₄", "other_starts_relaxed_by_dft_lie_higher_by_eV": [0.23, 0.23, 0.23, 0.23, 0.42, 0.42], "bonded_neighbours_Å": {"Al1": "O90 1.80, O81 1.81, C111 1.93, C107 2.17"}, "bonds_that_tie_it_to_the_surface_Å": {"Al1": [1.8, 1.81]}, "ligands'_bonds_to_metal_atoms_Å": ["CH₃: C107–Al1 2.17, C107–Al21 2.04", "CH₃: C111–Al1 1.93"], "rise_from_its_starting_place_Å": -0.04, "bader_charges_e": {"Al1": 2.48, "C107": -1.0, "C111": -0.72, "sum over the ligands": -1.52}, "gap_eV": {"r²SCAN+rVV10": 4.82, "HSE06-D3(BJ)": 5.92}, "dipole_e_Å": -0.04}, {"state": "the surface with 3 CH₃ on its Al atom and 3 F fewer", "formula": "Al₃₆C₃H₉O₃₆F₃₃", "other_starts_relaxed_by_dft_lie_higher_by_eV": [0.15, 0.55, 0.56, 0.59, 0.6, 0.63, 0.66, 0.78], "bonded_neighbours_Å": {"Al1": "F38 1.83, C106 1.92, C110 1.94, C114 2.30"}, "bonds_that_tie_it_to_the_surface_Å": {"Al1": [1.83]}, "ligands'_bonds_to_metal_atoms_Å": ["CH₃: C106–Al1 1.92", "CH₃: C110–Al1 1.94", "CH₃: C114–Al1 2.30, C114–Al3 1.97"], "rise_from_its_starting_place_Å": 2.18, "bader_charges_e": {"Al1": 2.41, "C106": -0.79, "C110": -0.79, "C114": -0.84, "sum over the ligands": -2.24}, "gap_eV": {"r²SCAN+rVV10": 4.33, "HSE06-D3(BJ)": 5.34}, "band_edges_from_the_vacuum_eV": {"r²SCAN+rVV10": {"highest_filled": -7.32, "lowest_empty": -2.99}, "HSE06-D3(BJ)": {"highest_filled": -8.07, "lowest_empty": -2.73}}, "dipole_e_Å": 0.26, "positions_Å": "Al1 10.63 4.72 15.50; Al3 8.14 7.45 13.95; F38 11.01 5.44 13.87; C106 11.75 5.40 16.91; H107 12.28 6.30 16.59; H108 11.19 5.66 17.81; H109 12.51 4.67 17.18; C110 10.18 2.90 14.99; H111 9.53 2.38 15.68; H112 9.69 2.90 14.01; H113 11.13 2.35 14.95; C114 8.88 6.20 15.28; H115 8.28 6.18 16.19; H116 8.79 5.25 14.74; H117 9.86 6.65 15.48"}, {"state": "CH₄", "formula": "CH₄", "bonded_neighbours_Å": {"H1": "C2 1.09"}, "bader_charges_e": {"H1": -0.01, "C2": 0.02}}, {"state": "HF", "formula": "HF", "bonded_neighbours_Å": {"H1": "F2 0.92"}, "bader_charges_e": {"H1": 0.72, "F2": -0.72}}, {"state": "the surface without its Al atom and 3 F", "formula": "Al₃₅O₃₆F₃₃", "other_starts_relaxed_by_dft_lie_higher_by_eV": [0.07, 0.2, 0.29, 0.48], "bonded_neighbours_Å": {"F53": "Al2 1.87, Al7 2.02, Al22 2.11", "F55": "Al20 1.65", "O79": "Al6 1.68, Al22 1.73", "F37": "Al30 1.81, Al2 2.04", "Al22": "O79 1.73, O78 1.76, O81 1.82, O70 1.88, F53 2.11", "Al2": "O77 1.79, O100 1.83, O98 1.85, F53 1.87, F37 2.04", "Al30": "O94 1.76, O83 1.76, F37 1.81, F41 1.97, F54 2.11", "Al7": "O77 1.74, O97 1.76, O70 1.77, O83 1.82, F53 2.02"}, "gap_eV": {"r²SCAN+rVV10": 4.29, "HSE06-D3(BJ)": 5.41}, "dipole_e_Å": -0.19, "positions_Å": "Al2 20.20 7.27 13.61; Al7 21.09 7.03 10.95; Al22 18.78 5.18 10.91; Al30 23.31 5.81 12.74; F37 21.96 6.26 13.87; F53 20.14 5.91 12.34; F55 18.23 4.63 14.16; O79 19.24 3.65 11.57"}, {"state": "Al(CH₃)₃", "formula": "AlC₃H₉", "bonded_neighbours_Å": {"Al1": "C2 1.95, C10 1.95, C6 1.95"}, "bader_charges_e": {"Al1": 2.35, "C2": -0.75, "C6": -0.75, "C10": -0.75}, "homo_lumo_gap_eV": {"r²SCAN+rVV10": 5.76, "HSE06-D3(BJ)": 6.41}, "positions_Å": "Al1 8.61 8.16 8.60; C2 8.59 7.18 6.91; H3 7.78 6.46 6.83; H4 8.52 7.86 6.05; H5 9.53 6.63 6.78; C6 7.42 7.62 10.05; H7 7.60 6.58 10.34; H8 7.52 8.23 10.95; H9 6.37 7.66 9.74; C10 9.84 9.66 8.85; H11 9.34 10.53 9.27; H12 10.62 9.39 9.57; H13 10.35 9.97 7.93"}, {"state": "AlF₃", "formula": "AlF₃", "bonded_neighbours_Å": {"Al1": "F4 1.63, F3 1.63, F2 1.63"}, "bader_charges_e": {"Al1": 2.6, "F4": -0.87}}, {"state": "the surface without its Al atom and 3 F, with its other metal atoms free to change sites", "formula": "Al₃₅O₃₆F₃₃", "other_starts_relaxed_by_dft_lie_higher_by_eV": [0.17, 0.2, 0.35, 0.63, 0.95, 1.04], "bonded_neighbours_Å": {"Al34": "F50 1.65, O79 1.75, O88 1.78, O98 1.83", "F50": "Al34 1.65", "O88": "Al34 1.78, Al7 1.92, Al2 2.00, Al22 2.03", "O79": "Al34 1.75, Al6 1.76, Al22 1.91", "Al2": "O77 1.76, O98 1.86, O88 2.00, F54 1.80, F37 1.88", "F37": "Al30 1.85, Al2 1.88", "Al20": "F40 1.66, O81 1.78, O86 1.79, O98 1.84", "Al30": "O83 1.74, O94 1.74, F37 1.85, F41 1.93, F55 2.10"}, "gap_eV": {"r²SCAN+rVV10": 4.68, "HSE06-D3(BJ)": 5.76}, "dipole_e_Å": -0.18}, {"state": "(Al(CH₃)₃)₂", "formula": "Al₂C₆H₁₈", "bonded_neighbours_Å": {"Al1": "C6 1.95, C2 1.96, C15 2.13, C10 2.13", "Al14": "C23 1.95, C19 1.95, C15 2.13, C10 2.13"}, "bader_charges_e": {"Al1": 2.39, "Al14": 2.39, "C23": -0.72}}, {"state": "AlF(CH₃)₂", "formula": "AlC₂H₆F", "bonded_neighbours_Å": {"Al1": "F2 1.66, C3 1.94, C7 1.94"}, "bader_charges_e": {"Al1": 2.41, "F2": -0.89, "C7": -0.77}}]}, "run_times": ["r²SCAN+rVV10 relaxation in our DFT code, with the learned potential PET-MAD choosing the steps, 39 runs (104 to 117 atoms): 40 to 289 s each on 16 vCPUs (AMD EPYC, AMD EPYC 9755, Intel Xeon, Intel Xeon 6975P-C).", "r²SCAN+rVV10 single point in our DFT code, with a search for lower electronic states, 39 runs (104 to 117 atoms): 45 to 314 s each on 16 vCPUs (AMD EPYC, AMD EPYC 9755, Intel Xeon).", "search for low forms with the learned potential PET-MAD and D3(BJ), 15 runs (104 to 117 atoms): 757 to 4,035 s each on 16 vCPUs (AMD EPYC, Intel Xeon).", "search for low forms with the learned potential PET-MAD and D3(BJ) (108 atoms): 3,454 s on 32 vCPUs (AMD EPYC).", "rev-vdW-DF2 single point in our DFT code, with a search for lower electronic states, 5 runs (104 to 117 atoms): 74 to 94 s each on 16 vCPUs (AMD EPYC 9755).", "RPBE single point in our DFT code, with a search for lower electronic states, 5 runs (104 to 117 atoms): 40 to 66 s each on 16 vCPUs (AMD EPYC 9755).", "HSE06-D3(BJ) single point in our DFT code, with a search for lower electronic states, 5 runs (104 to 117 atoms): 12 to 22 s each on one H100.", "ωB97M-V single point in our DFT code, with a search for lower electronic states, 5 runs (104 to 117 atoms): 28 to 35 s each on one H100.", "search for a molecule's low forms with the learned potential OrbMol-v2, 6 runs (2 to 25 atoms): 12 to 242 s each on 8 vCPUs (AMD EPYC).", "r²SCAN+rVV10 relaxation of a molecule in our DFT code, with the learned potential OrbMol-v2 choosing the steps, 6 runs (2 to 26 atoms): 12 to 42 s each on 16 vCPUs (AMD EPYC).", "r²SCAN+rVV10 single point of a molecule in our DFT code, with a search for lower electronic states, 6 runs (2 to 26 atoms): 29 to 67 s each on 8 vCPUs (AMD EPYC).", "rev-vdW-DF2 single point of a molecule in our DFT code, with a search for lower electronic states, 6 runs (2 to 26 atoms): 18 to 33 s each on 8 vCPUs (AMD EPYC).", "RPBE single point of a molecule in our DFT code, with a search for lower electronic states, 6 runs (2 to 26 atoms): 9 to 19 s each on 8 vCPUs (AMD EPYC).", "HSE06-D3(BJ) single point of a molecule in our DFT code, with a search for lower electronic states, 5 runs (2 to 13 atoms): 19 to 41 s each on 8 vCPUs (AMD EPYC).", "ωB97M-V single point of a molecule in our DFT code, with a search for lower electronic states, 3 runs (2 to 5 atoms): 63 to 72 s each on 8 vCPUs (AMD EPYC).", "a run of our DFT code that needed more memory, 2 runs (10 to 13 atoms): 31 to 49 s each on 8 vCPUs (AMD EPYC).", "ωB97M-V single point of a molecule in our DFT code, with a search for lower electronic states, 3 runs (10 to 26 atoms): 17 to 19 s each on one H200.", "HSE06-D3(BJ) single point of a molecule in our DFT code, with a search for lower electronic states (26 atoms): 14 s on one H200."]}